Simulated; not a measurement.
{"formula": "BaNiSi", "space_group": "P2_13", "property": "Bader charges", "method": {"name": "r²SCAN, with Bader's analysis of the density", "program": "our DFT code", "known_error": "In our tests on over 100 crystals, our DFT code's and VASP's mean charges of an element differed by 0.01 e in the median, and by about 0.3 e at most, in perchlorates, where our DFT code's match a calculation with all the electrons."}, "notes": ["A Bader charge is not an oxidation state: in a salt it's usually smaller, and in an alloy it also counts how the atoms share the space.", "Our own script averages the atoms' charges, and gives any maximum of the density on a bond between two like atoms of a non-metal or metalloid to those atoms.", "Electrons between the atoms, as in an electride, count as an atom's unless the density has a maximum there."], "structure": {"cell": {"a": 6.468}, "sites": [["Ba", "4a", 0.1046, 0.1046, 0.1046], ["Ni", "4a", 0.8488, 0.8488, 0.8488], ["Si", "4a", 0.3991, 0.3991, 0.3991]], "relaxed_in": "r²SCAN", "starting_structure": "a calculated one from the Alexandria database"}, "values": {"mean_charges_e": {"Ba": 1.17, "Ni": -0.75, "Si": -0.43}, "mean_basin_volumes_Å3": {"Ba": 26.2, "Ni": 18.9, "Si": 22.6}}, "ground_state": {"method": "r²SCAN", "program": "our DFT code", "energy_above_hull_meV_per_atom": 25, "magnetic_order": "none"}, "notes_on_the_results": {"notes": ["The remaining notes are on the crystal's structure and ground state.", "The crystal lies 25 meV per atom above another structure of this formula, one from our own calculations in space group C2/m."]}, "run_times": {"this_property": ["Our DFT code, r²SCAN single point with Bader charges (12 atoms, 432 k-points): 56 s on 4 vCPUs (Intel Xeon)."]}}